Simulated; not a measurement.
{"subject": "Diffusion of one H adatom on Nb(110)", "series": ["Adatoms on Nb(110), in which the adatom changes", "H adatoms on metals' bcc (110) faces, in which the substrate's metal changes"], "substrate": "The cell has Nb₆₄ and one adatom, in 11.41 × 11.41 Å at 109°, and is 22.5 Å high. It was cut from the bcc crystal (a = 3.294 Å in r²SCAN+rVV10), with close-packed rows along x, and its lowest 32 atoms are held. The clean slab was relaxed in each semilocal method, also from one random shake, which found nothing lower by over 0.02 eV. No other reconstruction was tried, whatever the real face does.", "method": {"r²SCAN+rVV10": "Plane-wave PAW in the DFT code, with a cutoff of 510 eV (the middle of a smooth one), 3 × 3 k-points centred on Γ, Gaussian smearing of 0.15 eV extrapolated to zero, and a dipole correction. Sites and saddles were run without spin, unless a test of each found a lower magnetic state. Each site and saddle is converged to 0.03 eV/Å on DFT's own forces, and each saddle's DFT curvature along its path is negative or nearly zero, unless a doubt says otherwise. Forces had an SCF tolerance of 1e-6 eV an atom, which is looser than the default. Each energy had the default, and the program's search for lower electronic states.", "PBEsol": "Converged in the same way at its own lattice constant (-0.7%), with a cutoff of 510 eV. Its points began at r²SCAN+rVV10's, and it had no search of its own for other sites or paths.", "RPBE": "Converged in the same way at its own lattice constant (+1.1%), with a cutoff of 510 eV. Its points began at r²SCAN+rVV10's, and it had no search of its own for other sites or paths.", "search": "The learned potential PET-MAD-S v1.6.0, corrected to this case's 14 r²SCAN+rVV10 points, proposed the structures. From 6 unlike places it found 1 site and traced 2 paths between sites. Exchange with the surface's atoms isn't covered. Every energy here is DFT's, but which sites a saddle joins, and the stability of each point in other directions, rest on that corrected potential.", "left_out": "The energies have no zero-point or thermal part, and no spin–orbit coupling. The cell is neutral, and the surface has no defects but those named."}, "known_errors": ["Against 87 measured barriers on flat faces, mostly of metals, r²SCAN+rVV10's median error is 26% (0.08 eV), more often too high than too low, which misses our mark of 20%. Between cases that share an adatom or a substrate and differ by over 0.1 eV, it has the right order in 169 of 186 pairs, with a mean error of 47% of the mean difference. The measurements have errors too, and those of different laboratories sometimes differ severalfold. On the 67 that all three have, the median errors are 25% in r²SCAN+rVV10, 26% in PBEsol and 19% in RPBE.", "Against 26 measured adsorption energies of metal atoms, nearly all on metals, r²SCAN+rVV10's median error is 26% (0.53 eV; always guessing the measured median gives 15%), and it binds too strongly in 21. That misses our mark of 10%.", "A harder search from other starts, begun on another potential, was made for 24 random cases of this sort. It changed none of 31 barriers by over 0.03 eV, and 2 more had a value in only one of the searches. Rearranged structures are only met by chance, and it met one over 0.1 eV below the usual search's lowest in 1 of those cases. In one its lowest site was 1.6 eV (20%) higher.", "In 15 random cases on flat metals, two more layers with a finer k-mesh and more vacuum changed barriers by a mean of 0.01 eV (2% of their mean size) and at most 0.03 eV, and adsorption energies by a mean of 0.04 eV (1% or less of their mean size) and at most 0.14 eV. In 1 case the larger cell gave no barrier. In one more the two cells' lowest sites were unlike structures, 2.8 eV apart.", "In 11 random cases on flat metals, a wider cell changed barriers by a mean of 0.01 eV (3% of their mean size) and at most 0.07 eV, and adsorption energies by a mean of 0.04 eV (1% of their mean size) and at most 0.11 eV. In one more the two cells' lowest sites were unlike structures, 1.1 eV apart."], "meanings": "An adsorption energy is from the clean slab and the free atom, and is negative where the atom binds. A barrier for hopping is the highest saddle on the lowest route that was found from the adatom's lowest site to a copy of it, less that site's energy. A structure counts as rearranged, and not as a site, if an atom of the slab has left its place, or if the adatom lies over 2 Å below where it would touch the slab from above (by covalent radii).", "energies_eV": {"barrier for hopping, in the easiest direction": {"r²SCAN+rVV10": 0.299, "PBEsol": 0.291, "RPBE": 0.252}, "adsorption energy": {"r²SCAN+rVV10": -3.378, "PBEsol": -3.336, "RPBE": -3.086}}, "agreement_between_methods": ["The barrier for hopping spans 0.047 eV among these 3 methods, or 17% of their mean size.", "The adsorption energy spans 0.292 eV among these 3 methods, or 9% of their mean size.", "They agree on the sign of each energy that more than one of them gives."], "rates_per_second": {"about": "At 25, 100, 250 and 400 °C, for crossing one copy of that saddle from the site that its barrier counts from, by transition-state theory with no tunnelling or recrossing. Every method takes r²SCAN+rVV10's prefactors, which treat the adatom alone, on a held slab, as a quantum harmonic oscillator. The prefactors haven't been checked against measurements, and an error of 0.1 eV in a barrier changes a rate 49-fold at 25 °C and 5.6-fold at 400 °C.", "hopping, in the easiest direction": {"prefactor": "1.6e13, 1.6e13, 1.6e13, 1.7e13 (from vibrations of 27.1, 29.5 and 30.2 THz at the site, and 34.1 and 40.4 THz across the saddle)", "r²SCAN+rVV10": "1.4e8, 1.5e9, 2.2e10, 9.7e10", "PBEsol": "2.0e8, 1.9e9, 2.6e10, 1.1e11", "RPBE": "9.0e8, 6.4e9, 6.2e10, 2.2e11", "fastest_over_slowest": "6.2, 4.3, 2.8, 2.2"}}, "routes_in_r²SCAN+rVV10": {"barrier for hopping, in the easiest direction": "Routes of this height span the whole plane. On the corrected potential one of them has 2 moves, of 1.3 and 1.9 Å, and advances by (2.9, 0.0) Å."}, "sites_and_saddles_in_r²SCAN+rVV10": {"lowest site": {"place": "a threefold site", "nearest_neighbours_A": "1 Nb at 2.03, 2 Nb at 2.04", "height_over_the_clean_slab's_outermost_atom_A": 1.08, "most_displaced_atom_of_the_slab": "Nb, by 0.07 Å", "adatom's_Bader_charge_e": -0.61, "adatom's_Hirshfeld_moment_muB": 0.0, "change_in_the_work_function_eV": -0.02, "atoms_around_the_adatom_A": "H 0.00 0.00 0.00; Nb 1.41 -1.00 -1.08; Nb 0.38 1.72 -1.03; Nb -1.50 -0.93 -1.03; Nb -2.50 1.77 -1.08; Nb -0.55 0.39 -3.28; Nb 3.26 1.73 -1.08; Nb -0.54 -3.65 -1.08; Nb 2.31 0.38 -3.30; Nb 0.41 -2.31 -3.30"}, "saddle of the hop": {"energy_over_the_lowest_site_eV": 0.299, "place": "a short bridge", "nearest_neighbours_A": "2 Nb at 1.94", "height_over_the_clean_slab's_outermost_atom_A": 1.28, "most_displaced_atom_of_the_slab": "Nb, by 0.07 Å", "adatom's_Bader_charge_e": -0.59, "adatom's_Hirshfeld_moment_muB": 0.0, "change_in_the_work_function_eV": 0.0, "adatom's_rough_share_of_the_motion_along_the_path": 0.95, "atoms_around_the_adatom_A": "H 0.00 0.00 0.00; Nb 1.47 -0.03 -1.27; Nb -1.47 0.03 -1.26; Nb 0.43 2.71 -1.25; Nb -0.43 -2.71 -1.25; Nb 0.48 -1.35 -3.49; Nb -0.48 1.35 -3.49; Nb 2.43 -2.72 -1.28; Nb -2.43 2.72 -1.28"}}, "clean_surface": {"work_function_eV": {"r²SCAN+rVV10": 4.67, "PBEsol": 4.6, "RPBE": 4.35}, "top_layer's_d_band_centre_from_the_Fermi_level_eV": {"r²SCAN+rVV10": {"Nb": 0.98}}}, "free_atom": {"moment_muB": {"r²SCAN+rVV10": 1.0, "PBEsol": 1.0, "RPBE": 1.0}}, "run_times": ["r²SCAN+rVV10 relaxation of a bulk metal in the DFT code (1 atoms): 10 s on 8 vCPUs (AMD EPYC).", "r²SCAN+rVV10 relaxation of a clean slab (64 atoms): 424 s on 16 vCPUs (AMD EPYC).", "search for sites and paths on the learned potential PET-MAD-S v1.6.0 (65 atoms): 97 s on 8 vCPUs (AMD EPYC).", "r²SCAN+rVV10 single points that steer the search in the DFT code, 2 runs (65 atoms): 10 to 17 s each on one H100.", "search for sites and paths on the learned potential PET-MAD-S v1.6.0, corrected to the DFT points so far, 4 runs (65 atoms): 53 to 105 s each on 8 vCPUs (AMD EPYC, Intel Xeon).", "r²SCAN+rVV10 points that settle a minimum, and its search for lower states, in the DFT code (65 atoms): 64 s on one H100.", "r²SCAN+rVV10 points that settle a saddle, and its search for lower states, in the DFT code, 2 runs (65 atoms): 53 to 58 s each on one H100.", "r²SCAN+rVV10 single point of a clean slab, with the search for lower states, in the DFT code (64 atoms): 826 s on 16 vCPUs (Intel Xeon 6975P-C).", "r²SCAN+rVV10 states of a free atom in the DFT code (1 atoms): 43 s on 8 vCPUs (AMD EPYC).", "r²SCAN+rVV10 single points for the adatom's vibrations in the DFT code, 2 runs (65 atoms): 23 to 27 s each on one H100.", "PBEsol relaxation of a bulk metal in the DFT code (1 atoms): 8 s on 8 vCPUs (AMD EPYC).", "PBEsol relaxation of a clean slab, 2 runs (64 atoms): 22 to 318 s each on 16 vCPUs (AMD EPYC).", "PBEsol single point of a clean slab, with the search for lower states, in the DFT code (64 atoms): 19 s on one H100.", "PBEsol states of a free atom in the DFT code (1 atoms): 8 s on 8 vCPUs (AMD EPYC).", "PBEsol points that settle a minimum, and its search for lower states, in the DFT code (65 atoms): 32 s on one H100.", "PBEsol points that settle a saddle, and its search for lower states, in the DFT code, 2 runs (65 atoms): 31 to 43 s each on one H100.", "RPBE relaxation of a bulk metal in the DFT code (1 atoms): 8 s on 8 vCPUs (AMD EPYC).", "RPBE relaxation of a clean slab, 2 runs (64 atoms): 37 to 348 s each on 16 vCPUs (AMD EPYC).", "RPBE single point of a clean slab, with the search for lower states, in the DFT code (64 atoms): 21 s on one H100.", "RPBE states of a free atom in the DFT code (1 atoms): 10 s on 8 vCPUs (AMD EPYC).", "RPBE points that settle a minimum, and its search for lower states, in the DFT code (65 atoms): 36 s on one H100.", "RPBE points that settle a saddle, and its search for lower states, in the DFT code, 2 runs (65 atoms): 33 to 37 s each on one H100."]}